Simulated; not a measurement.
{"material": "amorphous SiO₂/largely crystalline HfO₂ with an oxide layer of 50% Ga and 50% Li", "family": "dipole layers between amorphous silica and largely crystalline hafnia", "design": {"dopant": "Li", "codopant": "Ga", "share": 50}, "added_cations_1e14_per_cm2": {"Ga": 3.63, "Li": 3.63}, "method": "Learned potentials made this structure. NEP89 quenched the two films, and PET-MAD relaxed them, and then, with every mass set to 25 u, melted the middle of the stack at 5000 K, held it at 3200 K for 4.5 ps, cooled it to 1400 K in 9 ps and then to 100 K, and relaxed it. r²SCAN at 500 eV (PAW, Γ point, dipole correction) then relaxed it for up to 12 steps, towards 0.12 eV/Å. Atoms tagged 0 stayed where the potentials put them, and those tagged 2 moved as one body. The undoped stacks' and crystalline oxides' values were calculated beforehand in the DFT code, with the same PAW files. A threshold shift is the vacuum step of a blank, which is the same stack with a layer of HfO₂, less this stack's.", "check_against_measurements": "This method missed its check: for six elements, differences between mean shifts were 0.32 V off, where 0.25 was allowed and predicting no change gives 0.44. That supports a large change's direction, and not its size. The other quantities are unchecked. No measured shift was compared for Ga. No measured shift was compared for Li.", "limits": "There is no silicon channel, gate metal or fixed charge, and the layer was put at the interface by hand. The potentials have no explicit long-range electrostatics. PET-MAD's energies favour large dipoles more than r²SCAN's do, so it probably exaggerates differences between layers. The slab's free faces can set its gap. The melt's height is fixed by an assumed volume for each oxide, which the added thickness mostly repeats.", "note": "This is one small glass. Its step scatters from glass to glass by 0.6 to 1.2 V, depending on the layer, so only the mean of many is a prediction. A state's shares are as the DFT code divides it among the atoms, and another division would give other shares.", "zero_of_the_shifts": "The blank only adds HfO₂ to HfO₂, which should shift nothing, yet its vacuum step lies 0.26 ± 0.05 V from that of the stack with no layer, for an unknown cause. So the zero of these shifts is unsure by about that much, and those from the blank were mostly more negative than the measured ones.", "threshold_shift_of_all_cells_V": {"mean": -0.603, "standard_error": 0.082, "cells": 127, "mean_from_the_stack_with_no_layer": -0.336}, "r2SCAN": {"vacuum_step_hafnia_less_silica_eV": -1.601, "slab_gap_eV": 4.017, "highest_filled_state_shares": {"O": 0.94, "Si": 0.04, "Hf": 0.0, "Ga": 0.0, "Li": 0.02}, "lowest_empty_state_shares": {"O": 0.46, "Si": 0.01, "Hf": 0.45, "Ga": 0.06, "Li": 0.01}, "threshold_shift_V": 0.051, "largest_force_left_eV_per_angstrom": 0.102, "dopants": {"Ga": {"effective_coordination_number": 4.1, "oxygen_bond_angstrom": 1.883, "share_of_its_oxygens_on_Si": 0.59, "share_of_its_oxygens_on_Hf": 0.59}, "Li": {"effective_coordination_number": 3.84, "oxygen_bond_angstrom": 2.03, "share_of_its_oxygens_on_Si": 0.69, "share_of_its_oxygens_on_Hf": 0.56}}, "Si_O_Si_bridges": 40, "oxygens_on_one_Si": 17, "O_O_bonds": 0}, "structure_from_the_learned_potentials": {"cell_angstrom": [10.5, 10.5, 28.0], "elements": "O O Si O O O O O O O Si O O O Si Si O O Si Si O O Si Si O O Si O Si Si O Si Si Si Si Si O Si Si O Si O Si O O O O O Si O O O O O O Si O O O O O O O Si O O Si O O O O O Hf O O Hf O O O O O Hf Hf Hf O Hf O O O O Hf O O O Hf O O Hf Hf O O O O O O O Hf O O O Hf Hf Hf O O O O O O O O Hf O O O Hf Hf Hf O Hf O Hf O O Hf O O O O Hf Hf Hf O O Ga O O O Ga Li O O Li O O Ga O Ga Li Li", "tags": "0101110100101101000010010111110001110000000001010000111101111101111110002112122122111122222122111122112112122111211221212211211212222112112212211111111111111111", "positions_angstrom": [[8.918, 8.432, 8.448], [10.386, 8.843, 10.621], [9.775, 1.052, 7.214], [8.012, 10.187, 10.227], [5.908, 8.778, 14.833], [3.274, 9.662, 9.937], [4.837, 8.443, 8.046], [6.963, 6.843, 12.775], [6.283, 1.078, 8.662], [0.777, 1.049, 6.627], [6.933, 10.008, 15.114], [5.702, 6.305, 5.618], [0.56, 0.694, 11.313], [4.983, 6.636, 10.064], [7.134, 6.383, 6.49], [0.675, 9.661, 11.758], [3.78, 4.45, 5.363], [2.109, 9.531, 5.502], [1.842, 8.138, 6.344], [5.511, 2.351, 8.016], [8.957, 1.891, 15.581], [2.535, 3.349, 7.317], [4.111, 5.93, 6.014], [9.49, 4.368, 10.366], [6.579, 3.515, 7.794], [8.434, 9.498, 14.727], [0.308, 1.644, 10.044], [4.407, 8.103, 12.048], [5.186, 4.548, 13.64], [8.882, 8.832, 9.993], [4.159, 5.885, 7.638], [8.142, 3.76, 7.516], [2.794, 3.078, 8.886], [0.169, 4.434, 15.743], [1.704, 5.069, 10.992], [8.385, 6.558, 12.061], [8.94, 2.442, 6.915], [2.239, 0.499, 6.2], [9.228, 8.556, 6.858], [8.087, 7.658, 6.088], [5.133, 6.892, 8.481], [8.111, 5.044, 6.491], [3.501, 2.99, 6.052], [4.367, 2.756, 9.085], [4.866, 2.257, 6.542], [10.059, 2.899, 10.726], [2.849, 6.98, 5.695], [4.644, 5.432, 12.393], [3.508, 9.333, 8.376], [3.264, 0.193, 7.482], [6.653, 6.576, 8.032], [2.259, 8.384, 7.913], [8.165, 7.611, 10.808], [1.534, 4.33, 12.387], [0.249, 5.392, 10.278], [4.004, 9.632, 11.436], [0.204, 7.961, 6.4], [2.572, 4.354, 9.826], [8.534, 5.039, 11.504], [7.069, 10.205, 16.807], [2.519, 6.488, 11.183], [6.444, 0.926, 14.444], [8.663, 4.085, 9.027], [6.566, 0.499, 10.238], [5.58, 9.778, 10.696], [9.616, 6.897, 13.064], [4.096, 6.624, 11.445], [1.76, 1.96, 9.411], [1.592, 8.349, 15.184], [9.102, 10.183, 6.605], [2.8, 1.732, 5.27], [9.939, 0.973, 8.834], [10.267, 7.988, 22.304], [6.518, 7.419, 17.603], [10.393, 0.119, 17.11], [6.767, 2.74, 22.306], [3.144, 5.266, 17.02], [1.52, 4.033, 22.678], [3.267, 1.265, 20.916], [5.085, 5.315, 18.923], [10.266, 9.239, 20.72], [3.267, 2.739, 22.304], [3.191, 9.416, 18.52], [9.815, 8.092, 14.718], [2.258, 9.344, 12.156], [10.392, 9.111, 18.56], [8.517, 1.594, 22.73], [3.267, 6.516, 20.918], [6.768, 6.515, 20.918], [8.516, 9.283, 22.678], [8.518, 5.402, 21.205], [8.669, 7.958, 18.779], [10.268, 6.517, 20.914], [1.516, 1.592, 22.728], [7.678, 3.371, 15.339], [8.172, 6.916, 15.439], [0.144, 9.443, 13.285], [6.768, 3.744, 18.586], [3.267, 7.989, 22.305], [5.017, 1.593, 22.73], [3.768, 7.803, 17.168], [4.113, 0.336, 12.536], [10.267, 1.266, 20.918], [1.488, 10.381, 19.152], [3.192, 0.411, 17.21], [5.018, 6.843, 22.73], [5.006, 6.164, 17.074], [6.766, 9.238, 20.722], [10.266, 3.99, 20.724], [10.079, 4.86, 17.239], [8.506, 6.422, 17.45], [8.559, 1.207, 17.356], [6.768, 7.988, 22.305], [6.959, 4.878, 16.833], [6.713, 4.003, 13.735], [5.013, 4.033, 22.679], [8.514, 4.035, 22.68], [8.494, 10.429, 19.049], [6.767, 1.266, 20.918], [5.109, 10.074, 18.995], [8.52, 6.842, 22.73], [5.017, 0.152, 21.205], [8.241, 5.253, 19.098], [8.89, 2.754, 18.587], [3.267, 3.989, 20.72], [1.496, 1.313, 16.607], [6.915, 9.112, 18.609], [1.516, 0.153, 21.203], [1.549, 2.678, 18.275], [5.017, 5.403, 21.206], [5.016, 9.283, 22.678], [8.516, 0.154, 21.205], [6.767, 3.988, 20.722], [1.473, 5.1, 19.167], [3.135, 3.929, 18.619], [1.515, 9.283, 22.676], [10.207, 7.668, 16.806], [4.836, 2.843, 18.563], [3.267, 9.237, 20.721], [10.267, 2.739, 22.306], [1.834, 6.979, 16.672], [1.516, 5.403, 21.206], [1.516, 6.842, 22.73], [6.859, 2.357, 17.05], [6.581, 7.118, 14.515], [9.345, 4.352, 14.808], [6.445, 1.636, 11.384], [0.943, 5.774, 15.225], [0.006, 3.808, 18.808], [2.36, 2.948, 13.471], [1.998, 0.841, 14.743], [1.595, 7.997, 18.427], [6.322, 8.146, 11.394], [1.116, 3.145, 15.731], [5.201, 5.756, 14.918], [1.981, 9.729, 14.018], [4.399, 3.105, 13.617], [5.426, 1.545, 12.956], [5.023, 1.237, 17.588], [0.209, 5.267, 13.35]]}, "structure_after_r2SCAN": {"cell_angstrom": [10.5, 10.5, 28.0], "elements": "O O Si O O O O O O O Si O O O Si Si O O Si Si O O Si Si O O Si O Si Si O Si Si Si Si Si O Si Si O Si O Si O O O O O Si O O O O O O Si O O O O O O O Si O O Si O O O O O Hf O O Hf O O O O O Hf Hf Hf O Hf O O O O Hf O O O Hf O O Hf Hf O O O O O O O Hf O O O Hf Hf Hf O O O O O O O O Hf O O O Hf Hf Hf O Hf O Hf O O Hf O O O O Hf Hf Hf O O Ga O O O Ga Li O O Li O O Ga O Ga Li Li", "tags": "0101110100101101000010010111110001110000000001010000111101111101111110002112122122111122222122111122112112122111211221212211211212222112112212211111111111111111", "positions_angstrom": [[8.918, 8.432, 8.448], [10.359, 8.841, 10.589], [9.775, 1.052, 7.214], [8.0, 10.21, 10.229], [5.807, 8.834, 14.594], [3.268, 9.678, 9.924], [4.837, 8.443, 8.046], [6.863, 6.785, 12.619], [6.283, 1.078, 8.662], [0.777, 1.049, 6.627], [6.863, 10.028, 14.894], [5.702, 6.305, 5.618], [0.559, 0.696, 11.288], [4.994, 6.664, 10.061], [7.134, 6.383, 6.49], [0.66, 9.661, 11.706], [3.78, 4.45, 5.363], [2.109, 9.531, 5.502], [1.842, 8.138, 6.344], [5.511, 2.351, 8.016], [9.05, 1.988, 15.47], [2.535, 3.349, 7.317], [4.111, 5.93, 6.014], [9.506, 4.372, 10.337], [6.579, 3.515, 7.794], [8.352, 9.516, 14.506], [0.316, 1.652, 10.027], [4.373, 8.097, 12.028], [5.092, 4.538, 13.51], [8.856, 8.854, 9.975], [4.159, 5.885, 7.638], [8.142, 3.76, 7.516], [2.794, 3.078, 8.886], [0.072, 4.453, 15.456], [1.678, 5.114, 10.925], [8.311, 6.56, 11.95], [8.94, 2.442, 6.915], [2.239, 0.499, 6.2], [9.228, 8.556, 6.858], [8.087, 7.658, 6.088], [5.133, 6.892, 8.481], [8.111, 5.044, 6.491], [3.501, 2.99, 6.052], [4.367, 2.756, 9.085], [4.866, 2.257, 6.542], [10.083, 2.913, 10.712], [2.849, 6.98, 5.695], [4.521, 5.39, 12.268], [3.508, 9.333, 8.376], [3.264, 0.193, 7.482], [6.653, 6.576, 8.032], [2.259, 8.384, 7.913], [8.102, 7.613, 10.711], [1.466, 4.408, 12.327], [0.233, 5.419, 10.187], [3.985, 9.627, 11.418], [0.204, 7.961, 6.4], [2.564, 4.368, 9.799], [8.541, 5.033, 11.464], [6.981, 10.2, 16.577], [2.467, 6.549, 11.075], [6.439, 0.995, 14.295], [8.663, 4.085, 9.027], [6.546, 0.503, 10.227], [5.566, 9.777, 10.69], [9.541, 6.969, 12.917], [4.032, 6.644, 11.388], [1.77, 1.955, 9.405], [1.572, 8.385, 15.109], [9.102, 10.183, 6.605], [2.8, 1.732, 5.27], [9.939, 0.973, 8.834], [10.142, 7.984, 22.026], [6.404, 7.414, 17.352], [10.259, 0.066, 16.845], [6.642, 2.736, 22.028], [3.048, 5.242, 16.767], [1.395, 4.029, 22.4], [3.142, 1.26, 20.639], [4.975, 5.297, 18.681], [10.14, 9.235, 20.442], [3.142, 2.734, 22.026], [3.064, 9.444, 18.242], [9.752, 8.118, 14.57], [2.235, 9.315, 12.093], [10.274, 9.092, 18.312], [8.392, 1.59, 22.453], [3.142, 6.511, 20.641], [6.643, 6.51, 20.64], [8.39, 9.279, 22.4], [8.392, 5.398, 20.928], [8.529, 7.96, 18.544], [10.143, 6.513, 20.637], [1.391, 1.588, 22.451], [7.644, 3.364, 15.105], [8.071, 6.952, 15.231], [0.119, 9.463, 13.224], [6.664, 3.722, 18.317], [3.142, 7.985, 22.028], [4.892, 1.588, 22.452], [3.672, 7.784, 16.985], [4.07, 0.323, 12.521], [10.141, 1.262, 20.64], [1.354, 10.398, 18.884], [3.01, 0.431, 16.923], [4.892, 6.838, 22.452], [4.896, 6.156, 16.855], [6.641, 9.234, 20.444], [10.141, 3.986, 20.446], [9.92, 4.796, 16.947], [8.389, 6.425, 17.217], [8.45, 1.2, 17.144], [6.643, 7.983, 22.027], [6.885, 4.854, 16.58], [6.617, 3.988, 13.538], [4.888, 4.029, 22.401], [8.388, 4.03, 22.402], [8.376, 10.42, 18.803], [6.642, 1.261, 20.641], [4.98, 10.089, 18.717], [8.394, 6.838, 22.453], [4.892, 0.148, 20.928], [8.136, 5.239, 18.84], [8.733, 2.741, 18.396], [3.142, 3.985, 20.442], [1.303, 1.343, 16.325], [6.792, 9.107, 18.351], [1.391, 0.149, 20.925], [1.385, 2.683, 17.999], [4.892, 5.399, 20.928], [4.891, 9.279, 22.401], [8.39, 0.15, 20.927], [6.642, 3.984, 20.444], [1.341, 5.126, 18.863], [3.002, 3.903, 18.341], [1.39, 9.279, 22.398], [10.109, 7.631, 16.638], [4.706, 2.841, 18.244], [3.142, 9.233, 20.443], [10.142, 2.734, 22.028], [1.738, 6.939, 16.522], [1.391, 5.399, 20.928], [1.391, 6.838, 22.453], [6.773, 2.335, 16.78], [6.473, 7.162, 14.329], [9.273, 4.37, 14.483], [6.391, 1.664, 11.338], [0.798, 5.845, 15.012], [-0.14, 3.809, 18.535], [2.146, 2.99, 13.525], [1.881, 0.909, 14.495], [1.494, 8.01, 18.231], [6.243, 8.068, 11.221], [1.1, 3.22, 15.423], [5.116, 5.772, 14.741], [1.986, 9.735, 13.932], [4.296, 3.107, 13.56], [5.338, 1.6, 12.869], [4.868, 1.234, 17.25], [0.066, 5.338, 13.144]]}, "run_times": ["melt and quench of 2 cells with the learned potential PET-MAD, 64 runs (160 atoms): 3,092 to 6,317 s each on 4 vCPUs (AMD EPYC, Intel Xeon).", "r²SCAN relaxation, 128 runs (160 atoms): 94 to 675 s each on 16 vCPUs (AMD EPYC, Intel Xeon).", "HSE06 single point, 4 runs (160 atoms): 408 to 799 s each on 16 vCPUs (AMD EPYC, Intel Xeon)."]}